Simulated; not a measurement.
{"formula": "Li2O", "space_group": "Fm-3m", "property": "relaxed structure and ground state", "method": {"name": "SCAN", "program": "VASP 6.6.1", "in_general": "The crystal is relaxed with density functional theory in VASP, a plane-wave PAW code, using SCAN, a meta-GGA functional, with spin. DFT starts from a learned potential's guess (PET-MAD or PET-OMat) where that lies near the starting structure, and from the starting structure too where the guess goes far. A few collinear magnetic orders are tried wherever a moment survives, and the relaxation keeps the starting symmetry unless such an order lowers it. All this is at 0 K, for perfectly ordered crystals, without zero-point energy, spin–orbit coupling, a Hubbard U or long-range dispersion forces. VASP gives the energies, forces and stresses, and our own optimiser moves the atoms and the cell, with the stress corrected for the finite cutoff."}, "values": {"volume_Å3_per_atom": 7.94, "density_g_per_cm3": 2.08, "formation_energy_eV_per_atom": -2.017, "band_gap_eV": 5.74, "least_direct_gap_eV": 6.2, "magnetic_order": "none"}, "structure": {"cell": {"a": 4.568}, "sites": [["Li", "8c", 0.25, 0.25, 0.25], ["O", "4a", 0, 0, 0]], "relaxed_in": "SCAN", "starting_structure": "a measured one from the Crystallography Open Database", "before_relaxation": {"space_group": "Fm-3m", "cell": {"a": 4.614}, "sites": [["Li", "8c", 0.25, 0.25, 0.25], ["O", "4a", 0, 0, 0]]}}, "measured": ["Measured at an unlisted temperature: a = 4.614 Å (David et al., Journal of the American Chemical Society, 2007; COD 4121514). The relaxed volume is 3.0% smaller."], "notes_on_the_results": {"notes": ["Relaxed Li₂O: space group Fm-3m, 3 atoms in the primitive cell, 7.94 Å³ per atom, 2.08 g/cm³", "Neighbours: Li has 4 O at 1.98 Å [LiO₄ tetrahedron]. O has 8 Li at 1.98 Å [OLi₈ cube]. The shortest Li–Li distance is 2.28 Å.", "Formation energy: −2.017 eV per atom, from bcc Li (space group Im-3m) and O₂ molecules.", "Magnetism: no moments survive from a start with parallel spins.", "Band gap (SCAN): 5.74 eV, indirect, from Γ to X. The least direct gap is 6.20 eV, at Γ."]}, "run_times": {"this_calculation": ["VASP, SCAN single point, 2 runs (3 atoms): 24 s (9×9×9 k-mesh) and 28 s (6×6×6 k-mesh, spin-polarised, light settings) on 4 vCPUs (AMD EPYC).", "The learned potential PET-OMat, finite-difference Hessian to precondition DFT's relaxation (3 atoms): 9 s on 4 vCPUs (AMD EPYC).", "VASP, SCAN relaxation (3 atoms, 6×6×6 k-mesh, 3 steps): 64 s on 4 vCPUs (AMD EPYC).", "VASP, SCAN single point with band energies (3 atoms, 7×7×7 k-mesh, bands at 121 k-points): 66 s on 4 vCPUs (AMD EPYC).", "Together these used 13 vCPU-minutes."]}}